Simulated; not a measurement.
{"formula": "Sn3AsTe2", "space_group": "C2/c", "property": "plasma frequency and Fermi velocity", "method": {"name": "r²SCAN+rVV10", "program": "The DFT code and BoltzTraP2 26.3.1", "known_error": "In our tests on 28 metals, its plasma frequencies missed the measured ones by 13% in the median and were mostly too high, most of all in the magnets Fe and FeSn, at 1.7 and 2.6 times the measured."}, "notes": ["BoltzTraP2 interpolated the bands from 3775 irreducible k-points. The sums over the Fermi surface are at 300 K, without spin–orbit coupling. The plasma frequency is Drude's, unscreened. All electrons are taken to have one mean free path λ, which isn't calculated. Correlations that make electrons heavier are left out."], "structure": {"cell": {"a": 13.788, "b": 6.1, "c": 8.602, "beta": 108.09}, "sites": [["Sn", "4e", 0, 0.0177, 0.25], ["Sn", "8f", 0.1464, 0.4979, 0.073], ["As", "4e", 0, 0.4882, 0.25], ["Te", "8f", 0.1719, 0.0027, 0.586]], "relaxed_in": "r²SCAN+rVV10", "starting_structure": "a calculated one from the Alexandria database"}, "values": {"plasma_frequency_eV": 4.45, "rms_fermi_velocity_1e5_m_per_s": 6.9, "resistivity_times_mean_free_path_1e-16_ohm_m2": 19.0, "lowest_plasma_frequency_eV": 4.1, "highest_plasma_frequency_eV": 4.65, "resistivity_times_mean_free_path_along_best_axis_1e-16_ohm_m2": 17.1, "resistivity_times_mean_free_path_along_worst_axis_1e-16_ohm_m2": 22.2}, "ground_state": {"method": "r²SCAN+rVV10", "program": "dft", "energy_above_hull_meV_per_atom": 43, "magnetic_order": "none"}, "notes_on_the_results": {"notes": ["The plasma frequency is 4.65 eV along c, 4.59 along b and 4.10 normal to the bc plane, with a root mean square of 4.45. On their own k-mesh, these sums have 0.46 states per eV and atom at the Fermi level.", "The resistivity times λ is 17.1 × 10⁻¹⁶ Ω m² along b, 18.3 at 2° from c and 22.2 at 2° from the normal to the bc plane, with a harmonic mean of 19.0."]}, "run_times": {"this_property": ["r²SCAN+rVV10 single point with band energies, 10 runs (12 atoms, 162 k-points): from 14 s (bands at 181 k-points) to 82 s (bands at 1,888 k-points) on 16 vCPUs, summing to 7.6 min.", "BoltzTraP2, band interpolation and Boltzmann transport, 4 runs (12 atoms): from 7 s (5 bands, 72 irreducible k-points) to 16 s (5 bands, 1,171 irreducible k-points) on 4 vCPUs (AMD EPYC), summing to 44 s.", "BoltzTraP2, band interpolation and Boltzmann transport (12 atoms, 6 bands, 3,775 irreducible k-points): 37 s on 32 vCPUs (AMD EPYC).", "Together these used 2.4 vCPU-hours."]}}